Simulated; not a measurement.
{"formula": "Cs3Mo2O7Br", "space_group": "P6_3/mmc", "property": "refractive index and optical absorption", "method": {"name": "r²SCAN by independent particles, moved to HSE06's gap, without excitons, local fields, phonons or spin–orbit coupling", "program": "dft", "known_error": "In our tests on 54 crystals with direct gaps over 1.2 eV, it missed the refractive index measured below the gap by 3% on average, while Abbe numbers were about a quarter too high, and absorption near the edge was often only half the measured."}, "notes": ["The onsets share the error of HSE06's gap. In our tests on 35 oxides of early transition metals to which it gave over 4 eV, HSE06's gap was always wider than the measured one, mostly an edge of absorption, by 1.0 eV on average.", "The remaining notes are on the crystal's structure and ground state.", "In a wide-gap oxide of Ti, V, Nb, Ta, Mo or W, the gap in r²SCAN is typically 0 to 15% below the measured edge of absorption, by our tests."], "caution": "Some of these results are doubtful; see the notes after them.", "structure": {"cell": {"a": 6.428, "c": 16.622}, "sites": [["Cs", "2c", "1/3", "2/3", 0.25], ["Cs", "4f", "1/3", "2/3", 0.5419], ["Mo", "4e", 0, 0, 0.1363], ["O", "2b", 0, 0, 0.25], ["O", "12k", 0.1462, 0.2924, 0.0997], ["Br", "2d", "1/3", "2/3", 0.75]], "relaxed_in": "r²SCAN", "starting_structure": "a measured one from the Crystallography Open Database"}, "values": {"refractive_index_at_long_wavelengths": 1.82, "electronic_permittivity": 3.33, "refractive_index_at_589_nm": 1.86, "refractive_index_at_589_nm_by_polarisation": {"across c": 1.89, "along c": 1.81}, "birefringence_at_long_wavelengths": 0.068, "birefringence_at_589_nm": 0.073, "abbe_number": 31, "onset_of_direct_absorption_at_1_per_μm_eV": 4.26, "onset_above_band_gap_eV": 0.08, "onset_of_direct_absorption_at_10_per_μm_eV": 5.44, "direct_absorption_at_589_nm_per_μm": 0, "efficiency_of_an_ideal_solar_cell_0.5_μm_thick_by_direct_absorption_percent": 0.0}, "ground_state": {"method": "r²SCAN", "program": "dft", "energy_above_hull_meV_per_atom": 0, "magnetic_order": "none"}, "notes_on_the_results": {"notes": ["Every transition is moved up by 0.81 eV, which makes the least direct gap 4.18 eV, as in HSE06. That is also its band gap.", "The transition across r²SCAN's least direct gap, at M, is forbidden or nearly so: its Kane energy 2|p|²/m is under 0.01 eV. The first transition at that point whose mean Kane energy is 1 eV or more lies 1.51 eV higher.", "The polarisations' onsets lie close together: their spread, from where one reaches 1 per μm to where all do, is 0.03 eV.", "Up to 11 eV, the mean ε₂, smoothed by 0.1 eV, has 7 peaks, of which the lowest in energy and the most prominent are 0.20 at 4.4 eV, 3.0 at 5.8 eV, 7.8 at 6.5 eV and 4.0 at 8.6 eV.", "Spin–orbit coupling, which is left out, narrows the least direct gap by 0.13 eV, and may move the onsets by as much."]}, "run_times": {"this_property": ["HSE06 single point with band energies (26 atoms, 18 k-points, bands at 3 k-points): 32 s on 16 vCPUs (AMD EPYC).", "r²SCAN single point with independent-particle optics, 2 runs (26 atoms, 50 k-points): 43 s (1 k-point for the optics, 70 empty bands) and 19 min (131 empty bands, k·p interpolation between the k-points) on 4 vCPUs (AMD EPYC).", "Together these used 86 vCPU-minutes."]}}